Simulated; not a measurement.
{"material": "amorphous Zr₄₁Ti₂₅La₂₃Sr₁₁ oxide", "family": "amorphous high-κ oxides", "design": {"base": "Zr", "second": "Ti", "second_percent": 25, "third": "Sr", "third_percent": 11, "fourth": "La", "fourth_percent": 23, "nitrogen": 0}, "nominal_atomic_percent": {"La": 8.29, "O": 63.96, "Sr": 3.96, "Ti": 9.01, "Zr": 14.77}, "method": "One cell of this glass, which learned potentials quenched from the melt and DFT then relaxed. One cell's values scatter about the glass's. Springs kept the hot anions from pairing. So fast a quench leaves more disorder than a real glass has, and the composition may really crystallise or unmix. VASP then calculated the cells in r²SCAN+rVV10 at one k-point, without spin. A cell counts as relaxed if no force is over 0.15 eV/Å. A learned potential proposes how the ions follow a strain or a field, and directions in which it slides are pinned. That can leave one cell's modulus a fifth too high. The moduli are Voigt's averages, an upper bound. Neighbours are counted within 1.32 times the cation's usual distance to its three nearest anions, and their means are over the cations. The mean bond length averages each kind of bond's median. The formation energy is from the elements' crystals and molecules, whose runs had their own cutoff and k-meshes, with no correction. The electrons' responses are plain r²SCAN's. The spectrum is of independent electrons on a finer mesh, with the empty bands raised by HSE06's shift. Tauc's line is fitted where α is 30,000 to 200,000 per cm, and no gap is given where it ends well below the cells' lowest transitions. The index is at 633 nm, from ε∞ in a finite field, with that spectrum's dispersion.", "check_against_measurements": {"summary": "Against measurements on dense films and bulk glasses of oxides and oxynitrides, this method's mean error, and its root-mean-square error in a change, were: density 1% low and 5% (45 cases); Young's modulus 18% low and 21% (29 cases); index 1% high and 3% (34 cases); dielectric constant κ 3% low and 37% (76 cases); Tauc gap 13% low and 23% (31 cases, and 1 with no value). Over amorphous materials of all sorts, they were 1% high and 2% for 50 bond lengths, and 1% high and 13% for 53 coordination numbers. No formation energy or thermal conductivity was compared.", "properties": {"density": {"bar": "met", "least_change_taken_as_resolved": "12%"}, "Young's modulus": {"bar": "missed, with an error in a change of 21% (23% among films), against a bar of 11% and 64% for predicting no change", "least_change_taken_as_resolved": "26%"}, "refractive index": {"bar": "missed, with an error in a change of 4.1% among films, against a bar of 3.5% and 19% for predicting no change", "least_change_taken_as_resolved": "7%"}, "dielectric constant κ": {"bar": "missed, with an error in a change of 37% (45% among films), against a bar of 15% and 90% for predicting no change", "least_change_taken_as_resolved": "57%"}, "Tauc gap": {"bar": "missed, with an error in a change of 23%, against a bar of 9% and 39% for predicting no change", "least_change_taken_as_resolved": "26%"}, "mean bond length": {"bar": "missed, with an error in a change of 2.7% among films, against a bar of 2% and 22% for predicting no change", "least_change_taken_as_resolved": "4%"}, "mean coordination number": {"bar": "missed, with an error in a change of 13% (15% among films), against a bar of 10% and 69% for predicting no change", "least_change_taken_as_resolved": "17%"}}}, "known_limit": "In the comparison with measurements, five of nine films with much La or Zr had a calculated κ of 1.6 to 1.8 times the measured one, though two of LaLuO₃ had a third too little. So a rise in κ that comes from adding either may not be real.", "atoms_in_the_cell": {"La": 8, "O": 64, "Sr": 4, "Ti": 9, "Zr": 15}, "density_g_per_cm3": 5.108, "youngs_modulus_gpa": 111.483, "mean_coordination": 6.25, "mean_bond_length_angstrom": 2.229, "formation_energy_ev_per_atom": -3.583, "static_dielectric_constant": 19.494, "refractive_index": 2.105, "tauc_gap_ev": 4.876, "bulk_modulus_gpa": 106.72, "shear_modulus_gpa": 42.041, "electronic_dielectric_constant": 4.271, "hse06_gap_between_levels_at_gamma_ev": 4.544, "failures": [], "structure_from_the_learned_potential": {"cubic_cell_side_angstrom": 11.161, "positions_angstrom": {"La": [[9.744, 5.437, 10.517], [9.774, 3.727, 2.856], [10.263, 0.062, 4.783], [2.985, 10.107, 8.886], [4.225, 2.229, 6.682], [4.584, 7.191, 10.961], [2.779, 5.202, 8.691], [1.77, 8.793, 5.824]], "O": [[11.044, 10.065, 6.502], [1.933, 6.131, 6.692], [10.687, 10.984, 2.171], [2.18, 3.922, 4.697], [3.808, 8.587, 1.628], [0.785, 1.983, 1.236], [10.36, 6.347, 3.18], [8.06, 3.512, 4.549], [2.267, 11.097, 1.641], [6.638, 8.42, 7.153], [0.133, 7.191, 5.314], [8.455, 9.386, 1.368], [7.89, 6.424, 9.194], [5.786, 6.937, 2.183], [4.675, 3.562, 8.661], [0.25, 6.384, 8.932], [0.219, 2.164, 4.098], [7.287, 0.32, 0.561], [7.045, 4.88, 7.053], [10.969, 4.025, 7.541], [5.849, 4.115, 2.664], [2.603, 2.493, 10.09], [1.963, 7.625, 3.625], [6.316, 2.642, 10.466], [3.109, 10.951, 6.459], [4.704, 0.664, 8.443], [8.698, 0.088, 6.743], [10.895, 4.606, 5.137], [1.15, 9.464, 0.021], [2.635, 7.705, 9.754], [9.396, 8.871, 4.129], [9.738, 11.032, 10.792], [8.393, 5.101, 1.435], [10.738, 7.329, 0.061], [11.141, 1.662, 6.623], [4.967, 10.932, 2.758], [6.064, 8.835, 10.381], [4.069, 9.068, 4.559], [0.367, 3.813, 10.266], [9.231, 6.943, 6.679], [0.932, 0.445, 9.304], [6.656, 2.025, 7.197], [9.849, 1.635, 8.909], [6.075, 5.331, 11.012], [3.247, 5.588, 2.999], [5.603, 0.157, 5.499], [3.566, 1.637, 4.24], [3.745, 8.449, 7.303], [2.086, 3.049, 7.324], [8.936, 9.09, 8.859], [9.009, 2.074, 1.145], [5.052, 6.586, 5.24], [5.182, 3.621, 5.088], [1.769, 10.819, 4.221], [8.226, 0.247, 3.373], [3.177, 2.768, 1.934], [8.322, 3.718, 9.437], [0.625, 9.137, 8.598], [2.984, 5.199, 11.008], [7.473, 0.17, 9.232], [5.007, 6.237, 8.433], [0.793, 4.637, 2.151], [7.768, 6.532, 4.303], [4.154, 11.137, 10.905]], "Sr": [[11.053, 8.513, 2.067], [8.832, 2.917, 6.981], [7.054, 9.054, 3.368], [6.376, 1.708, 3.552]], "Ti": [[9.494, 7.177, 4.602], [6.625, 5.36, 1.595], [3.866, 10.899, 4.823], [0.749, 3.14, 5.836], [0.816, 7.979, 9.985], [3.917, 10.417, 1.425], [8.866, 0.128, 1.681], [8.146, 7.669, 7.958], [5.085, 7.372, 6.957]], "Zr": [[6.755, 4.955, 5.127], [3.879, 3.787, 3.527], [1.852, 3.737, 0.603], [1.807, 1.345, 3.044], [8.256, 1.783, 10.381], [11.136, 5.972, 6.994], [1.156, 5.723, 3.881], [0.662, 2.447, 8.771], [4.555, 1.839, 10.045], [10.277, 10.696, 8.231], [6.471, 4.528, 9.082], [4.011, 7.437, 3.364], [7.733, 9.763, 10.627], [6.776, 0.145, 7.302], [0.507, 0.173, 0.279]]}}, "structure_relaxed_by_dft": {"cubic_cell_side_angstrom": 11.168, "positions_angstrom": {"La": [[9.764, 5.309, 10.354], [9.711, 3.913, 2.937], [10.124, 0.179, 4.963], [2.782, 10.238, 8.665], [4.208, 2.214, 6.592], [4.541, 7.28, 10.874], [2.838, 4.918, 8.789], [1.824, 9.268, 5.404]], "O": [[0.233, 10.459, 6.826], [1.734, 5.152, 6.162], [10.76, 11.003, 2.15], [2.323, 2.83, 4.66], [3.716, 8.508, 1.523], [0.774, 2.008, 1.203], [10.389, 6.417, 3.35], [7.995, 3.739, 4.536], [2.294, 11.149, 1.882], [6.544, 8.47, 7.328], [0.311, 7.274, 5.506], [8.625, 9.294, 1.416], [7.878, 6.426, 9.249], [5.759, 6.901, 2.135], [4.899, 3.451, 8.667], [0.868, 6.407, 8.771], [11.034, 2.251, 4.037], [7.362, 0.158, 0.634], [7.097, 5.07, 7.003], [10.444, 4.312, 8.039], [5.86, 4.182, 2.721], [2.85, 2.759, 10.272], [1.897, 7.656, 3.485], [6.153, 2.29, 11.051], [3.502, 11.146, 5.97], [4.688, 0.561, 8.378], [8.735, 10.986, 6.921], [10.769, 4.568, 5.208], [1.177, 9.4, 0.218], [2.804, 8.167, 9.682], [9.58, 8.977, 4.276], [9.811, 11.006, 10.77], [8.331, 5.184, 1.301], [10.867, 7.111, 11.138], [10.919, 2.034, 6.641], [5.115, 10.805, 2.506], [6.194, 8.73, 10.459], [3.971, 9.182, 4.2], [0.404, 3.8, 10.372], [9.335, 7.015, 6.812], [0.923, 0.607, 9.414], [6.584, 1.732, 6.832], [9.684, 1.635, 8.92], [5.906, 5.285, 10.944], [3.219, 5.489, 3.484], [6.184, 10.472, 5.344], [4.716, 1.652, 4.194], [3.556, 8.508, 7.039], [1.94, 2.958, 7.502], [8.881, 9.019, 8.933], [8.915, 2.057, 1.18], [5.128, 6.894, 5.156], [4.934, 4.127, 5.396], [1.214, 11.099, 4.278], [8.24, 0.267, 3.335], [3.145, 2.765, 2.034], [7.961, 3.599, 9.498], [0.374, 9.138, 8.912], [2.789, 5.428, 11.052], [7.413, 0.11, 9.295], [4.855, 6.272, 8.33], [0.859, 4.581, 2.392], [7.845, 6.761, 4.454], [3.866, 11.08, 10.83]], "Sr": [[10.948, 8.435, 2.012], [8.642, 3.007, 6.921], [7.148, 9.022, 3.422], [6.453, 1.715, 2.352]], "Ti": [[9.593, 7.294, 4.782], [6.559, 5.363, 1.47], [4.642, 10.924, 4.559], [0.808, 3.208, 5.75], [0.968, 7.966, 10.075], [3.791, 10.348, 1.36], [8.984, 0.072, 1.73], [8.096, 7.677, 7.999], [4.982, 7.498, 6.897]], "Zr": [[6.696, 5.127, 5.061], [4.052, 3.636, 3.632], [1.89, 3.805, 0.719], [1.535, 1.519, 3.083], [8.14, 1.701, 10.459], [0.013, 5.923, 7.06], [1.175, 5.833, 4.068], [0.355, 2.527, 8.758], [4.569, 1.765, 10.049], [10.203, 10.698, 8.412], [6.432, 4.769, 8.94], [3.97, 7.414, 3.283], [7.828, 9.673, 10.707], [6.741, 11.079, 7.323], [0.594, 0.131, 0.318]]}}, "run_times": ["melt and quench on the learned potential PET-MAD-S 1.6 (with VASP's single points, to correct its pressure), 6 runs (97 to 100 atoms): 6,335 to 6,514 s each on 4 vCPUs (AMD EPYC).", "r²SCAN+rVV10 relaxation in VASP, 6 runs (97 to 100 atoms): 457 to 3,702 s each on 16 vCPUs (AMD EPYC).", "r²SCAN response to a field in VASP, 4 runs (97 to 100 atoms): 2,129 to 4,758 s each on 16 vCPUs (AMD EPYC, Intel Xeon).", "r²SCAN+rVV10 force constants in VASP, 4 runs (97 to 100 atoms): 808 to 1,396 s each on 16 vCPUs (AMD EPYC).", "r²SCAN+rVV10 elastic constants in VASP, 6 runs (97 to 100 atoms): 1,200 to 2,255 s each on 16 vCPUs (AMD EPYC, Intel Xeon).", "HSE06 levels in VASP, 4 runs (97 to 100 atoms): 347 to 613 s each on 16 vCPUs (AMD EPYC, Intel Xeon).", "r²SCAN optical spectrum in VASP, 4 runs (97 to 100 atoms): 896 to 1,218 s each on 16 vCPUs (AMD EPYC, Intel Xeon)."]}